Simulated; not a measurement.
{"formula": "Zn2Ta2O7", "space_group": "C2/c", "property": "lattice thermal conductivity", "of": {"temperature_K": 300}, "method": {"name": "the phonons' Boltzmann equation by relaxation times, with three-phonon and isotope scattering, and wave-like tunnelling between branches, on forces from r²SCAN", "program": "The DFT code and phono3py 4.13, with our own scripts for the force constants", "known_error": "In our tests near 300 K, some in PBEsol, crystals that were too anharmonic for this method or had imaginary modes came out at 0.3 to 4 times the measured value."}, "notes": ["The crystal is taken as perfectly ordered, and any mixing of its elements on one kind of site, as in a solid solution, would usually lower the conductivity, and greatly if their masses differ widely.", "An element's sites are numbered in the order in which the structure lists them.", "Wavevectors q are in the reciprocal axes of the conventional cell.", "The values leave out spin–orbit coupling.", "The remaining notes are on the crystal's structure and ground state.", "In a wide-gap oxide of Ti, V, Nb, Ta, Mo or W, the gap in r²SCAN is typically 0 to 15% below the measured edge of absorption, by our tests."], "caution": "Some of these results are doubtful; see the notes after them.", "values": {"conductivity_W_per_m_K": null}, "structure": {"cell": {"a": 6.713, "b": 8.558, "c": 11.084, "beta": 111.13}, "sites": [["Zn", "8f", 0.203, 0.0646, 0.4962], ["Ta", "8f", 0.3002, 0.2179, 0.804], ["O", "4e", 0, 0.7502, 0.25], ["O", "8f", 0.1121, 0.1172, 0.0777], ["O", "8f", 0.1547, 0.2945, 0.3586], ["O", "8f", 0.186, 0.4738, 0.1236]], "relaxed_in": "r²SCAN", "starting_structure": "a guess, made by putting other elements into another crystal's structure, and relaxing or resizing it with learned potentials"}, "ground_state": {"method": "r²SCAN", "program": "dft", "energy_above_hull_meV_per_atom": 77, "magnetic_order": "none"}, "notes_on_the_results": {"notes": ["The conductivity isn't settled, since the fitted force constants give imaginary phonons, among them one of 22i cm⁻¹ at q = (1/7, 0, −19/35) (in the Brillouin zone of C2/c), moving the atoms mostly along b, with 50% of its kinetic energy on Ta, 31% on O (15% on O4) and 19% on Zn, so the crystal may be unstable at 0 K in this method, though the error from the fit or the k-points can be as large in a soft mode.", "With the imaginary modes simply left out, phono3py gives 1.8 W/(m K) at 300 K, as a mean over directions, with principal values from 1.5 to 2.1. That is by relaxation times and tunnelling, and without four-phonon scattering. It may be far off, and counts as no value. In our test in DFT, five real crystals with modes of up to 110i cm⁻¹ came out at 0.3 to 1.9 times their measured conductivities.", "Its harmonic spectrum, by frozen waves, leaves it unsettled whether any mode is imaginary. The lowest came out at 8i cm⁻¹ at Γ.", "The remaining notes are on the crystal's structure and ground state.", "The crystal's relaxation moved far from the starting structure.", "Learned potentials relaxed some other structures of this formula and put them higher, and DFT didn't calculate them, so one may still be lower."]}, "run_times": {"this_property": ["Drawing of randomly displaced supercells: 3 s on 4 vCPUs (AMD EPYC).", "r²SCAN single point, 62 runs: from 7 s (110 atoms, 2 k-points) to 37 s (110 atoms, 2×2×2 k-mesh) on 16 vCPUs (AMD EPYC), summing to 16 min.", "r²SCAN single point, 12 runs: from 19 s to 22 s (both of those: 88 atoms, 2 k-points) on 4 vCPUs (AMD EPYC), summing to 4.2 min.", "r²SCAN DFPT permittivity and Born charges with their ground state (22 atoms, 32 k-points, further k-points of its own for the field's response): 14 s on 16 vCPUs (AMD EPYC).", "phono3py, harmonic phonons, after a fit of force constants to given forces (22 atoms, 350 q-points): 2.7 min on 16 vCPUs (Intel Xeon).", "phono3py, phonon Boltzmann transport by relaxation times with three-phonon scattering, after a fit of force constants to given forces (22 atoms, 350 q-points): 9.7 min on 16 vCPUs (Intel Xeon).", "Together these used 7.8 vCPU-hours."]}}